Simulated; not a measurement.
{"material": "amorphous Si₀.₉Hf₀.₁O₁.₄₅N₀.₃₆ on 4H-SiC", "family": "amorphous insulators on GaN and silicon carbide", "design": {"channel": "4H-SiC", "host": "Si", "guest": "Hf", "share": 0.1, "nitrogen": 0.2}, "what": "one cell of amorphous Si₀.₉Hf₀.₁O₁.₄₅N₀.₃₆", "formula": "Hf4N14O59Si36", "method": "Quenched from the melt with the learned potential PET-MAD, which also gave the vibrations, and relaxed with its cell in r²SCAN (our DFT code). The gap with vibrations is from one snapshot, so its difference from the gap at rest is noisy. A gap is at Γ. It passes over one filled level for every 20 anions, and up to as many empty ones that are spread over fewer than ten atoms. The optical permittivity is from r²SCAN in VASP.", "check_against_measurements": {"summary": "Barriers for holes were compared with 18 photoemission values from three groups, mostly of simple oxides on GaN. A change of insulator within one group's values was 0.63 eV off, against 1.03 eV for predicting no change, but among the metal oxides alone it was hardly better than predicting no change. Barriers for electrons failed the same check (1.6 eV off, no better than no change), and oxynitrides, the interface's own dipole and the other properties are unchecked.", "properties": {"barrier for holes": {"bar": "missed, with an error in a change of 0.63 eV, where 0.5 was allowed and predicting no change gives 1.03", "least_change_taken_as_resolved": "0.65 eV"}}, "failed": {"barrier for electrons": "an error in a change of 1.63 eV, against a bar of 0.50 and 1.60 for predicting no change"}}, "known_limit": "Against 12 measured cases on GaN and SiC, ten of this method's conduction edges were within about 0.8 eV, as often high as low. MgO's was about 3 eV too low, and that of an oxide of Al and Ti 1.5 eV too high. So a change in the barrier for electrons between insulators was no better than predicting none.", "caveats": ["By our own rule, a cell is partly crystallised if its cations' strongest Bragg peak is over half a perfect crystal's. Glassy ones have 0.15 to 0.4 of it, and some lie between.", "The hybrid's gaps of these glasses can miss those of real films by about 2 eV either way. Silica's is 9.9 eV against a measured 8.9 (Afanas'ev and Stesmans, 2000), and MgO's barriers on GaN are 2.3 eV for holes and 0.1 for electrons, against a measured 1.2 and 2.8 (Supardan and colleagues, 2019)."], "quench_ps": 13.8, "partly_crystallised": false, "density_g_cm3": 3.073, "optical_permittivity_zz": 2.583, "gap_ev": {"r2scan": 5.406, "hse06": 6.455, "dielectric_dependent_pbe0": 8.535, "dielectric_dependent_pbe0_with_vibrations": 8.242}, "cations": {"Hf": {"anions_around": 5.0, "median_bond_angstrom": 1.981}, "Si": {"anions_around": 4.028, "median_bond_angstrom": 1.635}}, "largest_force_left_ev_angstrom": 0.05, "structure_from_learned_potential": {"lattice_angstrom": [[11.582, 0.0, 0.0], [0.0, 11.582, 0.0], [0.0, 0.0, 11.582]], "sites_fractional": [["Si", 0.0239, 0.1979, 0.0206], ["Si", 0.7739, 0.49, 0.8199], ["Si", 0.3236, 0.066, 0.04], ["Hf", 0.2639, 0.3474, 0.3882], ["Si", 0.1514, 0.7922, 0.6582], ["O", 0.5327, 0.1302, 0.2602], ["O", 0.3956, 0.9673, 0.7163], ["N", 0.7237, 0.1888, 0.5415], ["Si", 0.198, 0.5444, 0.5571], ["O", 0.9162, 0.7288, 0.922], ["O", 0.388, 0.8346, 0.9123], ["O", 0.8264, 0.3785, 0.1531], ["Si", 0.3421, 0.3339, 0.0514], ["O", 0.4569, 0.9104, 0.2492], ["O", 0.0644, 0.3017, 0.7463], ["O", 0.2829, 0.2011, 0.0689], ["O", 0.5593, 0.713, 0.8544], ["O", 0.7751, 0.3651, 0.8812], ["O", 0.3887, 0.6181, 0.994], ["Hf", 0.5917, 0.7592, 0.4589], ["O", 0.5193, 0.7076, 0.3139], ["Si", 0.0498, 0.3381, 0.6102], ["Hf", 0.0814, 0.7657, 0.9138], ["Si", 0.8337, 0.652, 0.9996], ["O", 0.0143, 0.8648, 0.6288], ["O", 0.6658, 0.6339, 0.5367], ["Si", 0.5151, 0.2699, 0.2316], ["N", 0.4735, 0.0584, 0.0551], ["O", 0.037, 0.9092, 0.9957], ["Si", 0.4167, 0.4089, 0.615], ["O", 0.2295, 0.5079, 0.4252], ["Si", 0.656, 0.5024, 0.5801], ["Si", 0.2691, 0.2041, 0.5833], ["O", 0.0943, 0.8713, 0.2043], ["O", 0.2914, 0.088, 0.506], ["N", 0.0444, 0.3372, 0.0644], ["N", 0.666, 0.9494, 0.1673], ["Si", 0.1402, 0.3931, 0.1651], ["O", 0.2711, 0.9742, 0.13], ["Si", 0.6547, 0.8127, 0.8256], ["O", 0.9005, 0.5161, 0.7659], ["Si", 0.5129, 0.9337, 0.6463], ["O", 0.0663, 0.0807, 0.6974], ["Si", 0.7818, 0.2282, 0.9027], ["Si", 0.4663, 0.7303, 0.9587], ["N", 0.2698, 0.1995, 0.7318], ["O", 0.0422, 0.4827, 0.2157], ["O", 0.7679, 0.728, 0.0992], ["N", 0.3097, 0.7377, 0.1835], ["Si", 0.2783, 0.6143, 0.0831], ["Si", 0.5311, 0.1826, 0.9945], ["O", 0.105, 0.1612, 0.9121], ["O", 0.743, 0.4264, 0.5043], ["O", 0.4665, 0.1855, 0.8709], ["O", 0.668, 0.1835, 0.9707], ["O", 0.4146, 0.3245, 0.3079], ["Si", 0.4549, 0.7728, 0.2083], ["O", 0.0452, 0.0984, 0.1182], ["O", 0.794, 0.1657, 0.7778], ["O", 0.2212, 0.8859, 0.5741], ["O", 0.5885, 0.0115, 0.5519], ["O", 0.6805, 0.4908, 0.7162], ["O", 0.8463, 0.2923, 0.3578], ["N", 0.8568, 0.0226, 0.5963], ["O", 0.8914, 0.1901, 0.9767], ["O", 0.6051, 0.9171, 0.7492], ["O", 0.9143, 0.5525, 0.0515], ["O", 0.5233, 0.4676, 0.5513], ["Si", 0.0175, 0.9595, 0.1236], ["Si", 0.2124, 0.975, 0.4706], ["Si", 0.721, 0.043, 0.5031], ["N", 0.1573, 0.2793, 0.5267], ["O", 0.6952, 0.8703, 0.9456], ["N", 0.1977, 0.8398, 0.7897], ["O", 0.7537, 0.0316, 0.3678], ["O", 0.2869, 0.0273, 0.91], ["O", 0.7335, 0.8539, 0.4889], ["Si", 0.0067, 0.0053, 0.5947], ["Si", 0.3162, 0.9182, 0.8248], ["Si", 0.9826, 0.5832, 0.6753], ["Si", 0.7723, 0.2855, 0.2399], ["O", 0.1894, 0.6813, 0.5756], ["N", 0.5357, 0.7683, 0.0841], ["O", 0.3217, 0.3529, 0.9132], ["O", 0.1701, 0.2973, 0.2609], ["N", 0.4853, 0.297, 0.0847], ["N", 0.0684, 0.486, 0.6045], ["O", 0.1626, 0.6576, 0.019], ["O", 0.3085, 0.4944, 0.6319], ["O", 0.2514, 0.9164, 0.3508], ["O", 0.7826, 0.1567, 0.1883], ["Si", 0.127, 0.1819, 0.7786], ["Si", 0.8302, 0.1676, 0.6447], ["Hf", 0.8421, 0.8046, 0.6115], ["Si", 0.3738, 0.2707, 0.8125], ["N", 0.9136, 0.2798, 0.5875], ["O", 0.6405, 0.3233, 0.2638], ["O", 0.0576, 0.6853, 0.7423], ["O", 0.4843, 0.8177, 0.572], ["N", 0.2683, 0.4568, 0.1163], ["O", 0.7593, 0.7636, 0.7485], ["Si", 0.6716, 0.8295, 0.0781], ["Si", 0.8037, 0.3022, 0.4892], ["O", 0.8915, 0.9539, 0.1874], ["O", 0.7411, 0.5836, 0.918], ["Si", 0.2334, 0.8705, 0.218], ["Si", 0.5299, 0.0121, 0.1836], ["Si", 0.7784, 0.0229, 0.2294], ["Si", 0.9468, 0.4381, 0.119], ["O", 0.0757, 0.0193, 0.4738], ["O", 0.4543, 0.3547, 0.7355], ["O", 0.3762, 0.2932, 0.5389], ["O", 0.9069, 0.6539, 0.5801]]}, "structure_after_r2scan": {"lattice_angstrom": [[11.795, -0.112, 0.376], [-0.112, 11.158, -0.224], [0.376, -0.224, 11.78]], "sites_fractional": [["Si", 0.0157, 0.2091, 0.0201], ["Si", 0.7651, 0.4924, 0.8108], ["Si", 0.3226, 0.0706, 0.0439], ["Hf", 0.2606, 0.3292, 0.3848], ["Si", 0.1619, 0.781, 0.6637], ["O", 0.5322, 0.1448, 0.2444], ["O", 0.3925, 0.9602, 0.7249], ["N", 0.734, 0.1463, 0.5508], ["Si", 0.1996, 0.5314, 0.559], ["O", 0.9158, 0.7285, 0.9077], ["O", 0.3856, 0.8348, 0.9189], ["O", 0.8335, 0.4037, 0.1839], ["Si", 0.3453, 0.3435, 0.0535], ["O", 0.4528, 0.9231, 0.2385], ["O", 0.0592, 0.2899, 0.7424], ["O", 0.2837, 0.2098, 0.0759], ["O", 0.5562, 0.7139, 0.845], ["O", 0.7538, 0.3602, 0.8603], ["O", 0.3867, 0.6131, 0.9882], ["Hf", 0.5926, 0.7522, 0.456], ["O", 0.5153, 0.7244, 0.3127], ["Si", 0.0484, 0.3209, 0.6085], ["Hf", 0.0821, 0.7516, 0.9153], ["Si", 0.8326, 0.6561, 0.992], ["O", 0.035, 0.8447, 0.6388], ["O", 0.6859, 0.6287, 0.511], ["Si", 0.516, 0.2872, 0.2205], ["N", 0.4695, 0.0632, 0.0452], ["O", 0.04, 0.8943, 0.0119], ["Si", 0.4164, 0.4177, 0.6144], ["O", 0.2419, 0.4943, 0.4291], ["Si", 0.6558, 0.5072, 0.5813], ["Si", 0.2806, 0.2035, 0.5869], ["O", 0.09, 0.8884, 0.2186], ["O", 0.3101, 0.0828, 0.5078], ["N", 0.0407, 0.3491, 0.0757], ["N", 0.661, 0.9614, 0.1456], ["Si", 0.1355, 0.406, 0.1722], ["O", 0.2679, 0.9838, 0.1386], ["Si", 0.6511, 0.8173, 0.812], ["O", 0.8936, 0.5077, 0.7572], ["Si", 0.5021, 0.9196, 0.6474], ["O", 0.1, 0.0629, 0.7158], ["Si", 0.7806, 0.2263, 0.8958], ["Si", 0.465, 0.7289, 0.9549], ["N", 0.2785, 0.2104, 0.7344], ["O", 0.045, 0.5126, 0.2155], ["O", 0.764, 0.7414, 0.0877], ["N", 0.3078, 0.7414, 0.1811], ["Si", 0.2768, 0.6177, 0.0816], ["Si", 0.5318, 0.1899, 0.9855], ["O", 0.1096, 0.1778, 0.9174], ["O", 0.7261, 0.3953, 0.5295], ["O", 0.4763, 0.1955, 0.8633], ["O", 0.668, 0.1803, 0.9696], ["O", 0.4096, 0.3338, 0.2988], ["Si", 0.4515, 0.7787, 0.2055], ["O", 0.029, 0.1056, 0.1125], ["O", 0.7994, 0.148, 0.7785], ["O", 0.24, 0.8798, 0.5825], ["O", 0.5493, 0.9981, 0.5356], ["O", 0.6762, 0.5174, 0.7151], ["O", 0.8271, 0.2804, 0.3668], ["N", 0.895, 0.9988, 0.6222], ["O", 0.89, 0.212, 0.969], ["O", 0.6029, 0.9202, 0.7347], ["O", 0.912, 0.5638, 0.0513], ["O", 0.5215, 0.4914, 0.5564], ["Si", 0.0121, 0.9616, 0.133], ["Si", 0.2284, 0.9656, 0.4795], ["Si", 0.6822, 0.0213, 0.4856], ["N", 0.1657, 0.2633, 0.5323], ["O", 0.6893, 0.8755, 0.9307], ["N", 0.2024, 0.8276, 0.7961], ["O", 0.7114, 0.0279, 0.351], ["O", 0.2829, 0.0298, 0.9181], ["O", 0.7246, 0.8751, 0.5002], ["Si", 0.0359, 0.9903, 0.6173], ["Si", 0.3139, 0.9124, 0.8351], ["Si", 0.9841, 0.5768, 0.673], ["Si", 0.7669, 0.2982, 0.2493], ["O", 0.1948, 0.6735, 0.5702], ["N", 0.5328, 0.7662, 0.077], ["O", 0.3301, 0.3601, 0.9183], ["O", 0.1533, 0.3117, 0.2688], ["N", 0.4873, 0.3109, 0.0786], ["N", 0.0671, 0.4731, 0.5987], ["O", 0.1649, 0.6563, 0.0205], ["O", 0.302, 0.4926, 0.6381], ["O", 0.255, 0.9079, 0.354], ["O", 0.7799, 0.168, 0.1852], ["Si", 0.1375, 0.1855, 0.7844], ["Si", 0.8396, 0.1354, 0.6457], ["Hf", 0.8523, 0.8128, 0.6053], ["Si", 0.3831, 0.2796, 0.812], ["N", 0.9136, 0.2601, 0.5848], ["O", 0.6367, 0.3432, 0.2601], ["O", 0.0689, 0.6646, 0.7464], ["O", 0.4898, 0.786, 0.5853], ["N", 0.2665, 0.4632, 0.1205], ["O", 0.7588, 0.768, 0.7349], ["Si", 0.6654, 0.8344, 0.0614], ["Si", 0.8007, 0.2773, 0.5013], ["O", 0.8826, 0.9561, 0.1953], ["O", 0.7394, 0.5833, 0.9192], ["Si", 0.228, 0.8755, 0.222], ["Si", 0.5269, 0.022, 0.1674], ["Si", 0.7654, 0.0288, 0.2189], ["Si", 0.9495, 0.4595, 0.1289], ["O", 0.0966, 0.0104, 0.4919], ["O", 0.4583, 0.3668, 0.7293], ["O", 0.3835, 0.2973, 0.5353], ["O", 0.9179, 0.6534, 0.5843]]}, "run_times": ["r²SCAN and HSE06 on the channel's crystal in our DFT code (8 atoms): 8 s on 16 vCPUs (Intel Xeon).", "melt, quench and vibrations of the glass with PET-MAD, 6 runs (113 atoms): 2,670 to 3,103 s each on 4 vCPUs (AMD EPYC).", "r²SCAN relaxation of the glass in our DFT code, 6 runs (113 atoms): 217 to 506 s each on 16 vCPUs (Intel Xeon).", "levels of the glass in our DFT code, once with HSE06 and twice with dielectric-dependent PBE0, 6 runs (113 atoms): 261 to 676 s each on 16 vCPUs (Intel Xeon).", "melt and quench of the insulator on the channel with PET-MAD, 10 runs (289 atoms): 1,515 to 3,102 s each on 16 vCPUs (AMD EPYC).", "r²SCAN relaxation of the stack in our DFT code, 10 runs (385 atoms): 220 to 1,001 s each on 16 vCPUs (Intel Xeon)."]}